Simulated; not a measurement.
{"material": "amorphous Si₈₇Al₁₃ oxynitride with 87% N", "nominal_atomic_percent": {"Al": 5.54, "N": 49.95, "O": 7.46, "Si": 37.05}, "how_its_cells_were_made": "The learned potential PET-MAD-S 1.6 cooled 6 melts of about 101 atoms (starting temperature 4000 to 4200 K) at 89 to 92 K/ps, with its pressure corrected to DFT's, to 45% of their starting temperature, and then to 300 K in a few ps. VASP, in r²SCAN+rVV10 without spin, then relaxed each glass's atoms and volume at 0 K. Springs kept the hot anions from pairing. So fast a quench leaves more disorder than a real glass has, and the composition may really crystallise or unmix.", "cell": "Number 4 of 6. One cell's values scatter about the glass's.", "atoms_in_the_cell": {"Al": 5, "N": 51, "O": 7, "Si": 38}, "structure": {"method": "A learned potential's quench, last relaxed in r²SCAN+rVV10 by our DFT code.", "cubic_cell_side_angstrom": 10.292, "positions_angstrom": {"Al": [[6.16, 0.06, 2.15], [10.12, 7.23, 0.27], [0.79, 1.62, 1.05], [3.8, 1.01, 0.8], [4.49, 2.95, 7.33]], "N": [[9.27, 3.81, 0.5], [5.54, 9.32, 8.11], [7.91, 9.8, 2.33], [6.28, 7.78, 10.27], [7.65, 3.66, 5.39], [2.09, 5.21, 6.17], [7.0, 0.17, 5.77], [3.64, 8.83, 10.12], [7.39, 7.01, 2.48], [8.95, 6.09, 6.07], [2.53, 4.94, 3.4], [9.62, 0.72, 0.52], [2.6, 7.36, 2.19], [3.47, 7.03, 5.35], [7.51, 4.2, 2.68], [2.7, 3.14, 7.73], [1.88, 9.57, 4.83], [2.34, 1.78, 10.15], [5.12, 5.98, 2.24], [4.81, 4.6, 6.57], [0.84, 4.66, 8.78], [9.76, 0.52, 5.93], [3.29, 6.35, 8.34], [2.85, 8.88, 7.38], [7.81, 8.28, 7.1], [6.61, 6.05, 7.87], [5.11, 8.77, 2.14], [4.08, 2.66, 1.63], [2.97, 5.03, 0.49], [8.88, 7.14, 9.28], [5.52, 0.45, 0.28], [1.42, 7.32, 9.68], [2.63, 2.1, 3.89], [6.94, 5.1, 10.18], [0.23, 5.97, 1.57], [1.43, 0.83, 7.26], [0.26, 8.2, 6.7], [8.38, 4.13, 8.06], [10.08, 3.73, 3.45], [0.07, 3.41, 6.35], [5.39, 1.11, 3.47], [9.98, 8.37, 1.92], [5.79, 2.97, 8.66], [0.75, 6.87, 4.24], [7.53, 0.6, 8.69], [0.55, 0.68, 2.7], [6.45, 5.98, 4.94], [9.92, 2.07, 8.61], [1.35, 3.28, 1.66], [4.42, 9.84, 5.68], [8.88, 8.64, 4.48]], "O": [[5.13, 3.78, 3.99], [2.96, 10.2, 2.13], [9.76, 9.57, 8.64], [8.38, 1.56, 3.91], [7.12, 2.42, 0.59], [3.91, 1.02, 8.18], [5.11, 2.07, 5.95]], "Si": [[9.67, 3.74, 9.11], [1.96, 0.48, 3.57], [5.34, 9.14, 9.8], [7.03, 9.78, 7.38], [5.52, 0.74, 5.13], [3.18, 8.67, 5.6], [2.17, 6.02, 4.72], [2.39, 1.64, 8.39], [0.87, 9.8, 6.3], [4.18, 9.93, 7.36], [2.74, 7.94, 8.83], [1.58, 3.42, 3.41], [9.32, 8.15, 7.96], [6.43, 1.67, 9.6], [2.06, 5.72, 9.45], [10.24, 4.35, 1.79], [8.42, 3.21, 3.88], [9.57, 10.13, 1.92], [7.25, 6.65, 9.4], [3.4, 5.76, 2.08], [9.84, 7.41, 5.35], [7.31, 6.68, 6.41], [1.43, 4.11, 7.2], [8.87, 4.35, 6.43], [5.93, 4.33, 5.34], [9.16, 0.66, 9.23], [3.51, 8.68, 1.61], [4.37, 2.48, 3.31], [5.94, 7.39, 1.62], [6.74, 4.41, 8.58], [8.47, 0.16, 4.88], [2.82, 3.36, 0.75], [0.87, 7.18, 2.57], [6.59, 5.67, 3.23], [3.64, 5.84, 6.73], [7.6, 3.94, 0.96], [0.01, 1.79, 6.94], [8.41, 8.27, 2.89]]}}, "density": {"method": "The volume that VASP's r²SCAN+rVV10 gave after the learned potential's quench.", "known_error": "It was 4% from the measured density (root mean square) in 45 oxide glasses and dense films.", "g_per_cm3": 3.09}, "thermal_conductivity": {"method": "Calculated by the harmonic theory of Allen and Feldman, in r²SCAN+rVV10 without spin, by our plane-wave PAW DFT code. That relaxed the cell's atoms again at its volume, to 0.003 eV/Å, and found its force constants by perturbation theory, at 500 eV and Γ. They were interpolated to 4×4×4 wavevectors, with the long-ranged forces of the Born charges. A mode's diffusivity sums its couplings to the others by the heat flux, and we gave that sum's delta function a Gaussian's standard deviation of 1.8 meV, which is four spacings of the lower half of the modes. The modes have Bose–Einstein statistics, and the structure is frozen at every temperature. Anharmonicity, the long free paths of sound waves, any electrons' heat and a film's interfaces are left out.", "known_error": "It usually reads low, and it failed its check on films. For about 55 bulk oxide glasses at room temperature, it gave a median 0.8 of the measured value, and 0.65 to 1.1 for eight in ten. About a quarter of those were measured as diffusivities, which we multiplied by our own heat capacities. For 19 oxide and nitride films the median was 0.8 too, but that range was 0.5 to 1.6, and it predicted the changes between one laboratory's films no better than assuming none. In–Zn and In–Ga–Zn oxides read 0.45 to 0.75, and no oxide of Hf or Zr could be checked. Other temperatures are nearly unchecked, and the cold values can be much lower still, as Si₃N₄'s was at 100 K.", "cautions": ["Some of these results are doubtful; see the notes after them."], "at_300_k_w_per_m_k": 1.49, "along_x_y_and_z_at_300_k_w_per_m_k": [1.43, 1.59, 1.47], "by_temperature_w_per_m_k": {"100 K": 0.519, "150 K": 0.861, "200 K": 1.13, "250 K": 1.34, "300 K": 1.49, "400 K": 1.7, "500 K": 1.83, "600 K": 1.91}, "notes_on_the_results": {"cautions": ["In this cell, halving or doubling the Gaussian changes the value at 100 K by 20%."]}}, "dielectric_response": {"method": "Perturbation theory in r²SCAN+rVV10 by our DFT code, on a shifted 2×2×2 mesh, with the ions' part from the harmonic modes at Γ. One soft mode can dominate that part in a cell.", "known_error": "These weren't themselves checked against measurements. In 356 oxide cells both constants were a median 2% above those of a method in VASP, whose static constant erred by about 25% against measured oxides. That one was 1.6 to 1.8 times too high for five of nine films with much La or Zr, and only 0.4 to 0.6 of the four highest measured constants, those of Nb₂O₅, SrTa₂O₆, LaLuO₃ and a bismuth borate.", "electronic_dielectric_constant": 4.0, "static_dielectric_constant": 8.71, "mean_born_charges_e": {"Al": 2.81, "N": -2.44, "O": -2.19, "Si": 3.31}}, "run_times": ["r²SCAN+rVV10 relaxation, perturbation theory with a field and Allen–Feldman sums in our DFT code (101 atoms): 398 s on 16 vCPUs (AMD EPYC)."]}